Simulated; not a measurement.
{"formula": "La2ONBr", "space_group": "C2/m", "property": "band gap", "method": {"name": "HSE06, without phonons or spin–orbit coupling, but for the values that name the coupling", "program": "dft", "known_error": "In our tests on 150 semiconductors to which it gave 1 to 4 eV, HSE06 missed the measured gap by 0.3 eV on average, and was up to about 1 eV too narrow in ionic ones."}, "notes": ["HSE06's band edges were sought on its k-mesh, at points where the ground state's bands lie at or near their edges, and where its own levels pointed to a narrower gap. So a place that symmetry doesn't fix is usually taken from those bands, and is only rough.", "Coordinates of k are in the reciprocal axes of the conventional cell."], "caution": "The crystal's structure or ground state is in some doubt; see the notes after the results.", "structure": {"cell": {"a": 13.461, "b": 4.115, "c": 10.165, "beta": 125.03}, "sites": [["La", "4i", 0.0465, 0, 0.2957], ["La", "4i", 0.3339, 0, 0.943], ["O", "4i", 0.4445, 0, 0.8092], ["N", "4i", 0.1406, 0, 0.9201], ["Br", "4i", 0.3319, 0, 0.3835]], "relaxed_in": "r²SCAN", "starting_structure": "a calculated one from the Alexandria database"}, "values": {"band_gap_eV": 3.07, "gap_type": "indirect", "valence_top_at": "near k = (1, 0.41, −0.48)", "conduction_bottom_at": "Γ", "least_direct_gap_eV": 3.34, "least_direct_gap_at": "near k = (0.41, 0.44, −0.06)", "band_gap_with_spin_orbit_eV": 3.07}, "ground_state": {"method": "r²SCAN", "program": "dft", "energy_above_hull_meV_per_atom": 21, "band_gap_eV": 2.51, "magnetic_order": "none"}, "notes_on_the_results": {"notes": ["Spin–orbit coupling doesn't change the gap in r²SCAN on this structure, and so is taken not to change HSE06's.", "The remaining notes are on the crystal's structure and ground state.", "The crystal lies 21 meV per atom above another structure of this formula, one built by analogy with a form of La₂ONI, in space group C2/m too but with its atoms arranged differently."]}, "run_times": {"this_property": ["HSE06 single point with band energies (10 atoms, 54 k-points, bands at 8 k-points): 16 s on 16 vCPUs (AMD EPYC).", "r²SCAN+SOC single point with band energies (10 atoms, 48 k-points, with a search for the band edges over many further k-points): 8 s on 16 vCPUs (AMD EPYC).", "Together these used 6.4 vCPU-minutes.", "Of these, the runs added for a study of the band edges with spin–orbit coupling (methods run: r²SCAN+SOC) used 2.1 vCPU-minutes.", "A calculation may also rest on runs that weren't added for it."]}}